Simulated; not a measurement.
{"formula": "Y2SiO5", "space_group": "Pnma", "property": "spin–orbit splittings at the band edges", "method": {"name": "r²SCAN with spin–orbit coupling", "program": "dft", "known_error": "In our tests on 11 semiconductors with no atom heavier than tellurium, r²SCAN's split-off energies were typically 5% under the measured ones (in Carrier and Wei, arXiv:cond-mat/0403409), while its gaps are usually too narrow, and its spin splittings have had only one test against measurement (Sakano et al., arXiv:1205.3005)."}, "notes": ["The bands, and so the gap, were made self-consistent with spin–orbit coupling, with no atom moved.", "The crystal has an inversion, which with time reversal keeps every level twofold, so no band's spins are split.", "Coordinates of k are in the reciprocal axes of the conventional cell.", "The remaining notes are on the crystal's structure and ground state.", "The gap in r²SCAN is typically 20 to 30% too narrow, by our tests."], "caution": "The crystal's structure or ground state is in some doubt; see the notes after the results.", "values": {"r²SCAN_gap_without_the_coupling_eV": 5.0, "r²SCAN_gap_with_the_coupling_eV": 5.0, "valence_top_at": "near k = (0.01, 0.43, 0.01)", "conduction_bottom_at": "Γ", "valence_spin_splitting_meV": 0, "valence_spin_splitting_coefficient_α_eV_Å": 0, "conduction_spin_splitting_meV": 0, "conduction_spin_splitting_coefficient_α_eV_Å": 0}, "measured": ["Measured on Y2SiO5 (C2/c): optical gap 6.69 eV (8 K)."], "structure": {"cell": {"a": 10.12, "b": 3.651, "c": 10.704}, "sites": [["Y", "4c", 0.0999, 0.25, 0.214], ["Y", "4c", 0.1395, 0.25, 0.5527], ["Si", "4c", 0.1827, 0.25, 0.8719], ["O", "4c", 0.0249, 0.25, 0.8436], ["O", "4c", 0.2228, 0.25, 0.0247], ["O", "4c", 0.2662, 0.25, 0.7342], ["O", "4c", 0.2772, 0.25, 0.3744], ["O", "4c", 0.4902, 0.25, 0.1055]], "relaxed_in": "r²SCAN", "starting_structure": "a calculated one from the Alexandria database"}, "ground_state": {"method": "r²SCAN", "program": "dft", "energy_above_hull_meV_per_atom": 80, "magnetic_order": "none"}, "notes_on_the_results": {"notes": ["Without the coupling, neither edge is a threefold level that lies clear of the other bands, so no split-off energy is given.", "The remaining notes are on the crystal's structure and ground state.", "The crystal lies 80 meV per atom above another structure of this formula, a measured one (COD 1542007) in space group C2/c."]}, "run_times": {"this_property": ["r²SCAN+SOC single point with band energies (32 atoms, 32 k-points, with a search for the band edges over many further k-points): 35 s on 16 vCPUs (AMD EPYC)."]}}